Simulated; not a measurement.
{"formula": "Sc3Co2NiSn3", "space_group": "P-62m", "property": "phonon-limited electrical resistivity", "method": {"name": "An attempt at harmonic phonons and their coupling to each spin's electrons by linear response in PBEsol, without spin–orbit coupling, and then at the Boltzmann equation with the spins held as they came out, whose result our own script scales to the converged plasma energies", "program": "dft"}, "notes": ["Magnons and disorder of the spins are left out. They add to the resistivity and mix the two spins' currents, the more so the nearer the ordering temperature is, which isn't calculated here.", "These numbers are for spins that are held in order, which can itself make directions differ. If the real crystal orders only below 300 K, or not at all, then at 300 K its current isn't polarised, and any disordered moments may scatter more than the phonons do.", "It's in PBEsol since we don't run r²SCAN's linear response on magnets.", "The remaining notes are on the crystal's structure and ground state.", "r²SCAN puts the magnetic metals Cr, Fe and Co too low in energy beside many of their compounds, so one that has been made can seem unstable, most of all where that element is among its competing phases.", "r²SCAN can give a metal moments that are too large, or that the real one lacks, and can choose the wrong order."], "caution": "Some of these results are doubtful; see the notes after them.", "structure": {"cell": {"a": 7.298, "c": 3.414}, "sites": [["Sc", "3f", 0.3949, 0, 0], ["Co", "2d", "1/3", "2/3", 0.5], ["Ni", "1a", 0, 0, 0], ["Sn", "3g", 0.727, 0, 0.5]], "relaxed_in": "r²SCAN", "starting_structure": "a calculated one from the Open Quantum Materials Database"}, "values": {"resistivity_300K_microohm_cm": null}, "ground_state": {"method": "r²SCAN", "program": "dft", "energy_above_hull_meV_per_atom": 20, "magnetic_order": "antiferromagnetic"}, "notes_on_the_results": {"notes": ["No value is given. PBEsol loses or turns 72% of its moments, so the response would be of another state than the ground state's. Either state may be the real one.", "The run's numbers follow all the same. They may be far off.", "The DFT code relaxed the crystal again in PBEsol, starting from the ground state's magnetic order, where its volume is 3.3% smaller. The moments within its atoms' spheres are 72% below the ground state's. Linear response gave its harmonic phonons and their coupling to each spin's electrons, on a mesh that stands for a supercell 13 Å wide.", "With the spins held as they came out, the Boltzmann equation gives a perfect crystal 37.9 μΩ cm from phonons at 300 K, as the inverse of its mean conductivity. It is 60.4 in the plane of a and b, and 21.7 along c. The mean free path, weighted by the current, is 6.88 nm.", "Carriers, in PBEsol: those of each spin have a plasma energy of 1.91 eV and 0.21 states per eV per atom, with λ = 0.20 and λ_tr = 0.26. λ_tr counts each collision by how much it turns the current.", "The two spins conduct alike along every direction, so the current isn't polarised.", "By Drude's formula, the resistivity is scaled from the plasma energies on the Fermi surface's mesh to the converged ones. On half as many points along each axis of that mesh, it differs by up to 15%. For any spin that carries much of the current, the full mesh's density of states is within 3% of the converged one. The phonons' own mesh wasn't refined."], "on_the_method": {"known_error": "It leaves out magnons and disorder of the spins, and in our tests it gave 0.24 to 0.79 times the measured resistivities of seven magnets that are ordered at 300 K, and Fe's current a polarisation of 21%, against 77% measured in a film (arXiv:2412.20531). Those runs had passed the checks that this one failed."}}, "run_times": {"this_property": ["PBEsol single point, 2 runs (9 atoms, spin-polarised): 17 s (112 k-points) and 57 s (735 k-points) on 4 vCPUs (Intel Xeon).", "PBEsol relaxation (9 atoms, 275 k-points, spin-polarised, 6 steps): 15 s on 16 vCPUs (Intel Xeon).", "PBEsol DFPT electron–phonon coupling with its ground state and Boltzmann resistivity (9 atoms, 128 k-points, 16-point q-mesh, 3,456-point fine k- and q-mesh, spin-polarised): 56 min on 60 vCPUs (Intel Xeon).", "Together these used 56 vCPU-hours."]}}